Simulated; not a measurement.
{"formula": "Cu12As4S13", "space_group": "I-43m", "property": "magnetic ground state among collinear orders", "method": {"name": "r²SCAN", "program": "dft", "known_error": "On metals with no moment on V to Ni or in an f shell in our tests, it told rightly whether a magnet has a net moment or is an antiferromagnet in 4 of 7, gave moments to 7 of 18 that have no magnetic order, and made weak magnets' moments several times too large. Its competing phases and elements may have used one too. Put on one zero, their energies agreed within 0.13 meV per atom in nine of ten, but about one magnetic run in fifty ended in another state."}, "notes": ["The moments are spins alone, and a site's is that within a sphere whose radius is about 0.4 of its atom's shortest bond.", "A label such as Cu1 counts that element's sites, in the structure's order."], "caution": "Some of these results are doubtful; see the notes after them.", "structure": {"cell": {"a": 10.147}, "sites": [["Cu", "12d", 0.25, 0.5, 0], ["Cu", "12e", 0.2218, 0, 0], ["As", "8c", 0.2366, 0.2366, 0.2366], ["S", "2a", 0, 0, 0], ["S", "24g", 0.1199, 0.1199, 0.6399]], "relaxed_in": "r²SCAN", "starting_structure": "a calculated one from the Materials Project"}, "values": {"magnetic_order": "ferromagnetic", "kind_of_order_is_decided_in_this_method": false, "net_moment_μB_per_formula_unit": 1.76, "magnetisation_T": 0.039, "site_moments_μB": {"Cu1": 0.14, "Cu2": 0.04, "S2": 0.04}, "spin_polarisation_at_fermi_level_percent": -54, "list_of_orders": [{"order": "parallel spins", "energy_meV_per_magnetic_atom": 0}, {"order": "no moments", "energy_meV_per_magnetic_atom": 3.7}]}, "ground_state": {"method": "r²SCAN", "program": "dft", "energy_above_hull_meV_per_atom": 15}, "notes_on_the_results": {"notes": ["By their coarse meshes of k-points, the list's energies can be several meV off.", "The polarisation is averaged over about 0.1 eV, and is negative since it favours the minority spin.", "The magnetic order is undecided, since the lowest states are too close to rank with confidence. One of them has no moments, and the values are for another. DFT often gives a metal weak moments that the real one lacks, so this one's may not be real.", "This is the lowest state found from seven collinear starts. The list's distances and energies, per magnetic atom, are from rougher runs with fewer k-points, on the structure relaxed from parallel spins. With the full k-points, and relaxed only where that promised a gain, the best other state lies 3.7 meV per magnetic atom higher. The atoms that count as magnetic here are half of the Cu.", "The ground state's Fermi level lies about 0.3 eV below a gap of about 1.3 eV, with 2 holes between them for every 29 atoms. It isn't a half-metal: the majority spin has a gap of 1.54 eV, but the Fermi level lies 0.12 eV below it."]}}